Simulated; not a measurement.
{"formula": "TiCoSb", "space_group": "F-43m", "property": "point defect", "of": {"defect": "C on Sb's site"}, "method": {"name": "r²SCAN supercell at one k-point, searched from several starting structures in PBEsol, corrected for its size, and set against HSE06's band edges", "program": "VASP 6.6.1, with our DFT code for the band edges and the permittivity, and pydefect 0.10.1 for the correction", "known_error": "Twenty-four acceptors' levels were 0.26 eV from measured ones on average, and mostly too deep; formation energies were 0.5 eV off for Schottky and Frenkel pairs, nearly all in halides, and a like calculation of neutral oxygen vacancies was 0.8 eV off."}, "notes": ["The remaining notes are on the crystal's structure and ground state.", "The gap in r²SCAN is typically 20 to 30% too narrow, by our tests."], "structure": {"cell": {"a": 5.853}, "sites": [["Ti", "4a", 0, 0, 0], ["Co", "4c", 0.25, 0.25, 0.25], ["Sb", "4b", 0.5, 0.5, 0.5]], "relaxed_in": "r²SCAN", "starting_structure": "a calculated one from the Materials Project"}, "values": {"host_band_gap_eV": 1.41, "stable_charges": [3, 1, 0, -1], "transition_levels": [{"charges": "+3/+1", "above_valence_band_eV": 0.37, "below_conduction_band_eV": 1.04}, {"charges": "+1/0", "above_valence_band_eV": 0.47, "below_conduction_band_eV": 0.94}, {"charges": "0/-1", "above_valence_band_eV": 0.48, "below_conduction_band_eV": 0.92}], "formation_energy_with_fermi_level_at_valence_band_top_eV": {"+3": 3.78, "+2": 4.31, "+1": 4.52, "0": 4.98, "-1": 5.47}, "formation_energy_with_fermi_level_in_mid_gap_eV": 4.76, "growth_for_these_energies": {"favours_the_defect": "most", "chemical_potentials_from_elements_at_0_K_eV": {"C": -0.18, "Sb": -0.19}, "in_equilibrium_with": ["elemental Co", "solid TiC from the Materials Project"]}, "unpaired_electrons": {"+3": 0, "+1": 0, "0": 1, "-1": 0}, "capture_of_a_carrier": {"charge_before": 0, "captures": "electron", "zero_phonon_line_eV": 0.92, "relaxation_energy_eV": 0.36, "mean_phonon_energy_meV": 23, "huang_rhys_factor": 15.6, "classical_barrier_to_nonradiative_capture_eV": 0.21, "emission_peak_if_radiative_eV": 0.56, "emission_width_at_300_K_eV": 0.33}}, "ground_state": {"method": "r²SCAN", "program": "our DFT code", "energy_above_hull_meV_per_atom": 0, "magnetic_order": "none"}, "notes_on_the_results": {"notes": ["Charges from +3 to −1 were calculated, in a supercell of 48 atoms whose images lie 10.1 Å apart. There, at one mean-value k-point, away from Γ, VASP relaxed 16 defect structures with PBEsol, and then, with r²SCAN, the best at each charge that the defect held. A relaxation stops, often at its first step in the second functional, once it is predicted to gain under 4 meV more in the first or 8 meV in the second, and that gain is counted. One that runs out of steps may have up to 50 meV left. The size correction (after Kumagai and Oba) uses a static permittivity of 29.", "Aligned by the mean electrostatic potential, HSE06's valence-band top lies 0.24 eV below r²SCAN's, and its conduction-band bottom 0.01 eV below r²SCAN's, whose gap is 1.18 eV with the supercell's settings. These values leave out spin–orbit coupling, which narrows the ground state's gap by 0.02 eV. Unless it is said below, a deep level stays put while those edges move, so its depth changes by that edge's shift.", "The level (+3/+1) takes more than one electron at once (negative U), and there the charge +2 lies 0.16 eV higher.", "At a charge of −1, it has 4 Co at 2.34 to 2.37 Å and 6 Ti at 2.71 to 2.74 Å, where Sb had 4 Co at 2.53 Å and 6 Ti at 2.93 Å. At a charge of 0, with one unpaired electron and 72% of the atoms' spin on four Ti and two Co, it has 3 Co at 2.12 Å and 3 Ti at 2.47 Å, where Sb had 4 Co at 2.53 Å and 6 Ti at 2.93 Å (of which 3 Ti are now 3.24 Å away and 1 Co is now 3.24 Å away), and lies 0.6 Å off the site. At a charge of +1, it has 3 Co at 2.08 Å and 3 Ti at 2.45 Å, where Sb had 4 Co at 2.53 Å and 6 Ti at 2.93 Å (of which 3 Ti are now 3.33 to 3.38 Å away and 1 Co is now 3.27 Å away), and lies 0.7 Å off the site. At a charge of +3, it has 3 Co at 1.88 to 1.91 Å and 3 Ti at 2.37 to 2.86 Å, where Sb had 4 Co at 2.53 Å and 6 Ti at 2.93 Å (of which 3 Ti are now 3.19 to 3.53 Å away and 1 Co is now 3.14 Å away), and lies 0.7 Å off the site, and 2 Co atoms have moved 0.8 Å towards the defect's site.", "At a charge of 0 the defect can capture an electron from the conduction-band bottom, which frees 0.92 eV. The atoms then move, by 3.9 amu^½ Å in mass-weighted distance, and give 0.36 eV to phonons, so the emission peaks at 0.56 eV. Of that relaxation, 0.05 eV is the correction for the cell's size, mostly for the ions' polarisation beyond it. The motion and its forces are only those within the cell. By the forces that set off that motion, the phonons' mean energy is 23 meV, and so the Huang–Rhys factor is 16. That makes the band 0.22 eV wide at half its height in the cold, and 0.33 eV at 300 K. The two states' parabolas cross 0.21 eV up, which is the classical barrier to capture without light. Any error in HSE06's gap passes into these energies. Stiff modes rule the phonons' mean energy, so the Huang–Rhys factor is a lower bound. In our tests in GaN, this method's emission peaks were 0.15 to 0.9 eV too low.", "The charge 0 is stable by only 0.01 eV, which is within this method's error, so it may not be stable at all. Only the nearest neighbours are listed, so longer bonds may be left out. HSE06 may make the gap of a non-magnetic compound of Co far too wide, as it does pyrite's by over 1 eV, so levels may lie nearer one edge or both than is given. The edges' error also passes into the formation energies of charged states, and of those with a shallow or localised carrier."]}, "run_times": {"this_property": ["Our DFT code, r²SCAN single point (3 atoms, 6×6×6 k-mesh): 4 s on 4 vCPUs (Intel Xeon 6975P-C).", "Our DFT code, HSE06 single point with band energies (3 atoms, 7×7×7 k-mesh, bands at 5 k-points): 44 s on 16 vCPUs (AMD EPYC).", "Our DFT code, r²SCAN single point with band energies (3 atoms, 7×7×7 k-mesh, bands at 4 k-points): 5 s on 4 vCPUs (AMD EPYC).", "Our DFT code, r²SCAN DFPT Γ-point phonons, permittivity and Born charges with their ground state (3 atoms, 7×7×7 k-mesh, further k-points of its own for the field's response): 8 s on 4 vCPUs (AMD EPYC).", "pydefect, finite-size charge corrections, 19 runs: 2 to 3 s each on 4 vCPUs (AMD EPYC), summing to 51 s.", "Its runs, timed or not, include those on the perfect crystal, and any on an element, but not those behind its hull of competing phases."]}}